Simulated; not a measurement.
{"material": "amorphous SiO₂/largely crystalline HfO₂ with an oxide layer of 75% Mg and 25% B", "family": "dipole layers between amorphous silica and largely crystalline hafnia", "design": {"dopant": "Mg", "codopant": "B", "share": 25}, "added_cations_1e14_per_cm2": {"B": 1.81, "Mg": 5.44}, "method": "Learned potentials made this structure. NEP89 quenched the two films, and PET-MAD relaxed them, and then, with every mass set to 25 u, melted the middle of the stack at 5000 K, held it at 3200 K for 4.5 ps, cooled it to 1400 K in 9 ps and then to 100 K, and relaxed it. r²SCAN at 500 eV (PAW, Γ point, dipole correction) then relaxed it for up to 12 steps, towards 0.12 eV/Å. Atoms tagged 0 stayed where the potentials put them, and those tagged 2 moved as one body. The undoped stacks' and crystalline oxides' values were calculated beforehand in the DFT code, with the same PAW files. A threshold shift is the vacuum step of a blank, which is the same stack with a layer of HfO₂, less this stack's.", "check_against_measurements": "This method missed its check: for six elements, differences between mean shifts were 0.32 V off, where 0.25 was allowed and predicting no change gives 0.44. That supports a large change's direction, and not its size. The other quantities are unchecked.", "limits": "There is no silicon channel, gate metal or fixed charge, and the layer was put at the interface by hand. The potentials have no explicit long-range electrostatics. PET-MAD's energies favour large dipoles more than r²SCAN's do, so it probably exaggerates differences between layers. The slab's free faces can set its gap. The melt's height is fixed by an assumed volume for each oxide, which the added thickness mostly repeats.", "note": "This is one small glass. Its step scatters from glass to glass by 0.6 to 1.2 V, depending on the layer, so only the mean of many is a prediction. A state's shares are as the DFT code divides it among the atoms, and another division would give other shares.", "zero_of_the_shifts": "The blank only adds HfO₂ to HfO₂, which should shift nothing, yet its vacuum step lies 0.26 ± 0.05 V from that of the stack with no layer, for an unknown cause. So the zero of these shifts is unsure by about that much, and those from the blank were mostly more negative than the measured ones. This layer's mean shift is negative from the blank and positive from the stack with no layer, so the calculation doesn't show which way it moves a threshold.", "threshold_shift_of_all_cells_V": {"mean": -0.248, "standard_error": 0.075, "cells": 127, "mean_from_the_stack_with_no_layer": 0.017}, "r2SCAN": {"vacuum_step_hafnia_less_silica_eV": -1.753, "slab_gap_eV": 4.434, "highest_filled_state_shares": {"O": 0.96, "Si": 0.0, "Hf": 0.04, "Mg": 0.0, "B": 0.0}, "lowest_empty_state_shares": {"O": 0.47, "Si": 0.02, "Hf": 0.43, "Mg": 0.07, "B": 0.02}, "threshold_shift_V": -0.072, "largest_force_left_eV_per_angstrom": 0.063, "dopants": {"B": {"effective_coordination_number": 2.98, "oxygen_bond_angstrom": 1.365, "share_of_its_oxygens_on_Si": 0.5, "share_of_its_oxygens_on_Hf": 0.33}, "Mg": {"effective_coordination_number": 4.17, "oxygen_bond_angstrom": 2.024, "share_of_its_oxygens_on_Si": 0.27, "share_of_its_oxygens_on_Hf": 0.77}}, "Si_O_Si_bridges": 43, "oxygens_on_one_Si": 10, "O_O_bonds": 0}, "structure_from_the_learned_potentials": {"cell_angstrom": [10.5, 10.5, 28.0], "elements": "O Si O O O O O O Si Si O O O Si O O O Si O O Si O O O Si Si O Si Si Si Si O O O O O O Si Si O Si O Si O O O O O Si Si O O O Si O O O Si O O Si O Si O O Si Si O O O O O Hf O O O Hf O O O O O O O O O Hf O Hf O O O O O O O Hf O O O O O Hf O Hf O O O Hf O Hf Hf Hf O O O Hf O Hf Hf O O O Hf Hf O Hf O Hf O O Hf O O O Hf O Hf Hf Hf O Hf O O Mg Mg O O Mg Mg O O Mg O B O O O Mg B O", "tags": "11000011000111110101000110110001100010001001010111000100100101010110100021211122221122221212212211122111121222221212111121122122212211111212211111111111111111111", "positions_angstrom": [[8.853, 7.115, 11.706], [0.665, 1.342, 9.252], [7.84, 9.416, 5.651], [8.157, 5.403, 7.441], [1.144, 0.239, 5.898], [3.814, 4.537, 5.639], [3.459, 1.848, 11.782], [6.69, 0.938, 9.724], [5.002, 1.686, 6.174], [2.759, 5.348, 6.601], [5.724, 2.92, 5.428], [6.988, 9.34, 12.679], [10.087, 1.55, 12.614], [0.474, 0.298, 12.066], [1.769, 0.22, 13.147], [10.192, 8.4, 10.061], [7.448, 3.324, 8.949], [9.479, 5.677, 11.212], [1.737, 1.59, 8.02], [0.583, 5.414, 10.992], [8.158, 5.497, 5.813], [0.932, 2.723, 5.7], [3.029, 6.828, 6.02], [8.922, 5.166, 9.81], [8.999, 8.636, 11.129], [9.995, 9.21, 8.704], [7.856, 9.171, 10.078], [9.352, 4.781, 14.038], [6.322, 9.556, 6.217], [4.019, 7.942, 6.636], [8.679, 4.283, 8.491], [5.194, 5.767, 10.011], [9.838, 9.611, 12.183], [1.177, 5.092, 6.5], [6.14, 9.698, 7.835], [0.122, 8.522, 5.655], [4.385, 4.275, 12.601], [4.744, 5.787, 8.498], [5.435, 4.437, 5.882], [9.903, 0.354, 8.753], [3.352, 0.996, 13.152], [5.652, 0.36, 5.557], [0.051, 3.935, 6.278], [5.346, 9.329, 10.569], [9.838, 3.474, 7.673], [5.17, 2.996, 10.208], [8.956, 8.503, 7.691], [1.133, 0.49, 10.6], [1.206, 3.906, 10.924], [6.166, 2.34, 9.103], [4.578, 7.365, 8.072], [5.369, 8.294, 5.804], [9.338, 4.465, 5.324], [4.028, 3.292, 11.313], [8.583, 6.984, 5.413], [2.973, 9.179, 6.545], [0.425, 2.83, 9.956], [1.333, 9.26, 6.502], [5.412, 1.902, 7.719], [4.498, 10.35, 12.986], [9.041, 8.372, 6.069], [9.449, 1.314, 16.78], [1.845, 1.586, 6.4], [7.737, 10.32, 16.133], [5.596, 4.886, 7.444], [5.45, 9.234, 12.222], [6.471, 9.858, 9.476], [3.397, 1.702, 5.991], [1.073, 3.389, 12.487], [3.217, 5.222, 8.184], [0.969, 8.95, 8.059], [6.674, 5.241, 5.184], [6.465, 7.656, 22.39], [1.228, 2.554, 18.235], [10.421, 5.918, 22.763], [10.397, 5.92, 14.467], [5.282, 0.675, 18.729], [6.768, 7.073, 17.922], [2.363, 9.414, 22.811], [5.168, 9.406, 22.76], [2.681, 4.159, 20.987], [10.462, 4.17, 20.8], [3.859, 9.335, 19.162], [4.101, 0.501, 17.164], [2.363, 5.908, 22.804], [7.937, 0.66, 20.999], [6.463, 0.657, 22.387], [7.609, 9.41, 22.816], [4.398, 7.674, 14.97], [10.468, 0.661, 20.803], [3.078, 9.168, 15.146], [10.413, 2.421, 22.754], [2.687, 0.659, 20.995], [9.465, 5.972, 19.241], [5.218, 7.651, 20.802], [7.94, 7.664, 21.006], [1.246, 6.08, 15.901], [9.993, 3.227, 14.264], [9.175, 9.416, 18.898], [5.211, 4.156, 20.794], [2.357, 2.413, 22.805], [9.346, 2.416, 19.194], [0.178, 0.808, 18.538], [6.563, 7.948, 15.413], [0.095, 4.318, 18.706], [10.47, 7.675, 20.811], [9.043, 4.707, 12.439], [7.934, 4.165, 20.994], [3.801, 5.908, 21.277], [7.604, 2.41, 22.805], [9.052, 5.914, 21.29], [1.214, 4.162, 22.383], [6.969, 5.961, 16.131], [5.216, 0.652, 20.799], [1.479, 0.568, 16.664], [5.166, 5.902, 22.755], [2.76, 9.445, 17.297], [1.837, 4.048, 15.684], [0.061, 7.664, 18.472], [3.702, 4.128, 14.905], [5.162, 2.409, 22.752], [6.468, 2.197, 18.438], [2.908, 6.22, 14.784], [1.219, 7.664, 22.393], [1.214, 0.663, 22.388], [4.33, 5.797, 19.099], [3.803, 9.409, 21.282], [7.609, 5.907, 22.814], [9.047, 2.414, 21.28], [5.235, 5.617, 15.235], [10.419, 9.422, 22.774], [3.798, 2.41, 21.276], [1.209, 5.884, 17.976], [3.965, 2.356, 19.16], [4.198, 3.594, 16.776], [5.077, 7.653, 18.746], [9.2, 7.489, 16.991], [6.459, 4.158, 22.382], [7.79, 8.802, 17.519], [9.056, 9.414, 21.294], [2.688, 7.662, 20.998], [5.187, 3.947, 18.532], [9.671, 4.062, 17.009], [1.204, 9.491, 18.717], [1.183, 9.862, 15.02], [0.332, 2.745, 16.098], [4.105, 7.813, 17.011], [6.804, 4.501, 17.483], [4.824, 6.075, 11.8], [7.774, 9.255, 14.393], [9.714, 10.17, 14.952], [3.456, 2.072, 14.362], [8.116, 2.93, 17.684], [4.824, 7.781, 12.808], [0.048, 2.728, 13.08], [7.984, 4.948, 14.806], [2.761, 4.01, 10.574], [1.229, 8.046, 16.573], [2.94, 2.102, 17.293], [9.027, 0.305, 15.927], [6.348, 9.462, 18.715]]}, "structure_after_r2SCAN": {"cell_angstrom": [10.5, 10.5, 28.0], "elements": "O Si O O O O O O Si Si O O O Si O O O Si O O Si O O O Si Si O Si Si Si Si O O O O O O Si Si O Si O Si O O O O O Si Si O O O Si O O O Si O O Si O Si O O Si Si O O O O O Hf O O O Hf O O O O O O O O O Hf O Hf O O O O O O O Hf O O O O O Hf O Hf O O O Hf O Hf Hf Hf O O O Hf O Hf Hf O O O Hf Hf O Hf O Hf O O Hf O O O Hf O Hf Hf Hf O Hf O O Mg Mg O O Mg Mg O O Mg O B O O O Mg B O", "tags": "11000011000111110101000110110001100010001001010111000100100101010110100021211122221122221212212211122111121222221212111121122122212211111212211111111111111111111", "positions_angstrom": [[8.943, 6.977, 11.72], [0.686, 1.284, 9.237], [7.84, 9.416, 5.651], [8.157, 5.403, 7.441], [1.144, 0.239, 5.898], [3.814, 4.537, 5.639], [3.56, 1.504, 11.672], [6.743, 0.879, 9.701], [5.002, 1.686, 6.174], [2.759, 5.348, 6.601], [5.724, 2.92, 5.428], [7.148, 8.951, 12.525], [10.274, 1.306, 12.525], [0.604, 0.046, 11.941], [1.898, -0.152, 12.986], [10.175, 8.295, 10.003], [7.448, 3.324, 8.949], [9.574, 5.566, 11.184], [1.737, 1.59, 8.02], [0.682, 5.289, 11.0], [8.158, 5.497, 5.813], [0.932, 2.723, 5.7], [3.029, 6.828, 6.02], [9.012, 5.185, 9.755], [8.992, 8.504, 11.108], [9.995, 9.21, 8.704], [7.918, 9.128, 10.02], [9.312, 4.451, 13.878], [6.322, 9.556, 6.217], [4.019, 7.942, 6.636], [8.679, 4.283, 8.491], [5.235, 5.714, 9.987], [9.933, 9.425, 12.118], [1.177, 5.092, 6.5], [6.14, 9.698, 7.835], [0.122, 8.522, 5.655], [4.385, 3.94, 12.576], [4.744, 5.787, 8.498], [5.435, 4.437, 5.882], [9.903, 0.354, 8.753], [3.454, 0.623, 13.03], [5.652, 0.36, 5.557], [0.051, 3.935, 6.278], [5.422, 9.18, 10.509], [9.838, 3.474, 7.673], [5.232, 2.896, 10.21], [8.956, 8.503, 7.691], [1.232, 0.342, 10.485], [1.256, 3.767, 10.915], [6.215, 2.281, 9.083], [4.578, 7.365, 8.072], [5.369, 8.294, 5.804], [9.338, 4.465, 5.324], [4.04, 2.994, 11.268], [8.583, 6.984, 5.413], [2.973, 9.179, 6.545], [0.401, 2.728, 9.985], [1.333, 9.26, 6.502], [5.412, 1.902, 7.719], [4.655, 10.029, 12.935], [9.041, 8.372, 6.069], [9.446, 0.83, 16.556], [1.845, 1.586, 6.4], [7.725, 9.835, 15.948], [5.596, 4.886, 7.444], [5.573, 8.918, 12.126], [6.522, 9.799, 9.448], [3.397, 1.702, 5.991], [1.17, 3.228, 12.473], [3.217, 5.222, 8.184], [0.969, 8.95, 8.059], [6.674, 5.241, 5.184], [6.42, 7.11, 22.169], [1.193, 2.068, 17.977], [10.376, 5.371, 22.542], [10.327, 5.6, 14.343], [5.242, 0.154, 18.51], [6.719, 6.551, 17.771], [2.318, 8.867, 22.59], [5.123, 8.858, 22.539], [2.637, 3.612, 20.766], [10.417, 3.623, 20.579], [3.798, 8.807, 18.951], [4.078, -0.026, 16.937], [2.319, 5.361, 22.584], [7.892, 0.113, 20.778], [6.418, 0.11, 22.166], [7.564, 8.863, 22.595], [4.401, 7.225, 14.812], [10.423, 0.114, 20.582], [3.056, 8.68, 14.942], [10.368, 1.874, 22.533], [2.642, 0.112, 20.774], [9.416, 5.452, 19.022], [5.173, 7.104, 20.581], [7.895, 7.117, 20.785], [1.254, 5.638, 15.695], [9.982, 2.935, 14.122], [9.115, 8.854, 18.69], [5.166, 3.609, 20.573], [2.312, 1.866, 22.584], [9.313, 1.876, 18.972], [0.156, 0.323, 18.32], [6.585, 7.483, 15.297], [0.048, 3.822, 18.491], [10.425, 7.128, 20.59], [9.078, 4.47, 12.272], [7.889, 3.618, 20.772], [3.757, 5.361, 21.056], [7.56, 1.863, 22.584], [9.007, 5.367, 21.069], [1.169, 3.615, 22.162], [6.974, 5.463, 16.006], [5.172, 0.106, 20.578], [1.468, 0.065, 16.456], [5.122, 5.354, 22.534], [2.712, 8.943, 17.108], [1.806, 3.619, 15.489], [-0.014, 7.161, 18.25], [3.694, 3.727, 14.743], [5.118, 1.862, 22.531], [6.433, 1.664, 18.231], [2.906, 5.793, 14.562], [1.175, 7.117, 22.172], [1.169, 0.116, 22.167], [4.276, 5.261, 18.887], [3.758, 8.862, 21.061], [7.564, 5.36, 22.593], [9.002, 1.867, 21.059], [5.229, 5.185, 15.101], [10.374, 8.875, 22.553], [3.753, 1.863, 21.055], [1.152, 5.385, 17.755], [3.923, 1.817, 18.935], [4.168, 3.124, 16.595], [5.014, 7.12, 18.544], [9.115, 6.954, 16.769], [6.415, 3.611, 22.161], [7.715, 8.288, 17.309], [9.011, 8.867, 21.073], [2.643, 7.115, 20.777], [5.147, 3.417, 18.338], [9.59, 3.567, 16.821], [1.146, 8.996, 18.514], [1.185, 9.374, 14.805], [0.296, 2.31, 15.923], [4.042, 7.301, 16.816], [6.772, 3.972, 17.298], [4.929, 5.721, 11.793], [7.875, 8.678, 14.262], [9.721, 9.618, 14.807], [3.5, 1.677, 14.251], [8.074, 2.39, 17.463], [4.948, 7.47, 12.701], [0.159, 2.493, 12.994], [7.91, 4.513, 14.58], [2.802, 3.749, 10.526], [1.179, 7.57, 16.387], [2.926, 1.589, 17.022], [9.022, -0.206, 15.746], [6.279, 8.934, 18.502]]}, "run_times": ["melt and quench of 2 cells with the learned potential PET-MAD, 64 runs (161 atoms): 2,740 to 5,607 s each on 4 vCPUs (AMD EPYC, Intel Xeon).", "r²SCAN relaxation, 128 runs (161 atoms): 110 to 922 s each on 16 vCPUs (AMD EPYC, Intel Xeon).", "HSE06 single point, 4 runs (161 atoms): 529 to 701 s each on 16 vCPUs (AMD EPYC, Intel Xeon)."]}